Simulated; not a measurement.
{"formula": "Pb2HoAl3O8", "space_group": "Pn-3m", "property": "electric field gradients and quadrupole couplings", "method": {"name": "r²SCAN", "program": "our DFT code", "known_error": "In our tests on 74 crystals, 83 quadrupole couplings of various elements lay typically 10% from the measured ones, and within 25% four times in five, though small ones can be far off."}, "notes": ["The gradients are for atoms at rest. Vzz is the tensor's principal value of largest size. A coupling is the size of eQVzz/h, for the isotope's tabulated quadrupole moment Q (Stone, IAEA, INDC(NDS)-0833, 2021). A site's number counts its element's sites in the structure's order.", "Spin–orbit coupling is left out, which can move the gradients at and beside Pb. In our tests it moved some heavy elements' by next to nothing, and Bi's in Bi₂Se₃ by over half.", "We haven't compared a gradient at Pb with measurement, so the known error doesn't cover it.", "Any hyperfine field from the 4f moments of Ho is left out.", "The remaining notes are on the crystal's structure and ground state.", "Ho is calculated as trivalent, with its 4f electrons held in the core, so their moment and levels are left out. Its PAW file is pslibrary's, regenerated with an added f projector that was set by agreement with VASP.", "The gap in r²SCAN is usually too narrow, but the 4f levels that are left out, above all Pr's and Tb's, can really lie inside a wide gap, and make the real one narrower still.", "With spin–orbit coupling a gap in r²SCAN is usually too narrow, so it needn't be nearer the real one than the gap without.", "The ground state's values with spin–orbit coupling are our DFT code's without it, plus the changes that VASP finds in r²SCAN, since our DFT code can't add it with our PAW files that hold 4f electrons in the core."], "caution": "The crystal's structure or ground state is in some doubt; see the notes after the results.", "values": {"sites": {"Pb": {"Vzz_1e21_V_per_m2": -40.1, "asymmetry": 0.0}, "Ho": {"Vzz_1e21_V_per_m2": null}, "Al": {"Vzz_1e21_V_per_m2": -2.0, "asymmetry": 0.65, "Vzz_axis": "along ⟨110⟩", "isotope": "27Al", "quadrupole_coupling_size_MHz": 7.1, "highest_NQR_line_MHz": 1.99}, "O1": {"Vzz_1e21_V_per_m2": -3.68, "asymmetry": 0.0, "isotope": "17O", "quadrupole_coupling_size_MHz": 2.28, "highest_NQR_line_MHz": 0.684}, "O2": {"Vzz_1e21_V_per_m2": -1.47, "asymmetry": 0.43, "isotope": "17O", "quadrupole_coupling_size_MHz": 0.909, "highest_NQR_line_MHz": 0.264}}}, "structure": {"origin_choice": 2, "cell": {"a": 9.429}, "sites": [["Pb", "8e", 0.3841, 0.3841, 0.3841], ["Ho", "4b", 0, 0, 0], ["Al", "12f", 0.5, 0.25, 0.75], ["O", "8e", 0.1375, 0.1375, 0.1375], ["O", "24k", 0.0908, 0.0908, 0.7654]], "relaxed_in": "r²SCAN", "starting_structure": "a measured one from the Crystallography Open Database"}, "ground_state": {"method": "r²SCAN", "program": "our DFT code", "energy_above_hull_meV_per_atom": 43, "magnetic_order_without_4f_moments": "none"}, "notes_on_the_results": {"notes": ["In 10²¹ V/m², Vzz comes out as −23.2 (asymmetry 0.00) at Ho. That isn't given as a value, since the 4f electrons are frozen as a round shell, which leaves out their own gradient.", "By Löwdin's projections, Al's p orbital along the axis of Vzz holds 0.44 electrons, and the two across it 0.40 each on average. These counts move charge from anions to cations, so they compare only between sites with like neighbours, and to about 0.03 electron. In our tests an imbalance of under 0.2 electron followed the gradient poorly.", "The remaining notes are on the crystal's structure and ground state.", "The ground state's band edges weren't searched for again with spin–orbit coupling, so its gap with that may be too wide."]}, "run_times": {"this_property": ["Our DFT code, r²SCAN single point with electric field gradients (56 atoms, 54 k-points): 23 s on 16 vCPUs (Intel Xeon).", "Our DFT code, r²SCAN single point (56 atoms, 54 k-points): 51 s on 16 vCPUs (Intel Xeon).", "Together these used 20 vCPU-minutes."]}}